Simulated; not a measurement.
{"formula": "RuS3Cl8", "space_group": "P-1", "property": "Mössbauer parameters", "of": {"nucleus": "99Ru"}, "method": {"name": "r²SCAN+rVV10", "program": "dft", "known_error": "In our tests its isomer shifts missed 11 measured ones by 0.06 mm/s on average, of a range of 1.9."}, "notes": ["The parameters are for atoms at rest. Velocities are for the γ ray of 89.4 keV. The coupling is eQVzz, for the excited level's tabulated quadrupole moment Q of +231 mb (Stone, IAEA, INDC(NDS)-0833, 2021).", "The isomer shift is against Ru metal, from the density at the nucleus by a straight line that is fitted to the measured shifts of 11 sites. Four of those are complex ions, which we calculated in salts of our own choice. We haven't compared this nucleus's calculated couplings with measured ones.", "The remaining notes are on the crystal's structure and ground state.", "In a crystal of molecules, the gap in r²SCAN+rVV10 was typically 35 to 45% narrower than by G₀W₀ in our tests."], "values": {"sites": {"Ru": {"isomer_shift_mm_per_s": -0.41, "quadrupole_coupling_mm_per_s": -0.46, "Vzz_1e21_V_per_m2": -5.97, "asymmetry": 0.15, "Vzz_axis": "along its bonds to Cl and S"}}}, "structure": {"cell": {"a": 7.679, "b": 7.937, "c": 10.717, "alpha": 104.33, "beta": 98.06, "gamma": 108.21}, "sites": [["Ru", "2i", 0.1142, 0.1618, 0.17], ["S", "2i", 0.0246, 0.3831, 0.2832], ["S", "2i", 0.3273, 0.3466, 0.0892], ["S", "2i", 0.333, 0.2042, 0.3451], ["Cl", "2i", 0.0361, 0.5785, 0.1864], ["Cl", "2i", 0.1218, 0.8733, 0.0282], ["Cl", "2i", 0.142, 0.0382, 0.7694], ["Cl", "2i", 0.2157, 0.5552, 0.4604], ["Cl", "2i", 0.2253, 0.0876, 0.4832], ["Cl", "2i", 0.4977, 0.0526, 0.2912], ["Cl", "2i", 0.4736, 0.7623, 0.964], ["Cl", "2i", 0.5084, 0.5758, 0.2436]], "relaxed_in": "r²SCAN+rVV10", "starting_structure": "a calculated one from the Materials Project"}, "ground_state": {"method": "r²SCAN+rVV10", "program": "dft", "energy_above_hull_meV_per_atom": 0, "magnetic_order": "none"}, "notes_on_the_results": {"notes": ["By Löwdin's projections, Ru's d orbitals hold 7.15 electrons, and dxy + dx²−y² − (dxz + dyz)/2 − dz² is −0.05, with z along the axis of Vzz. These counts move charge from anions to cations, so they compare only between sites with like neighbours, and to about 0.03 electron. A positive imbalance makes Vzz more positive, but uneven p orbitals, which aren't counted, often outweigh it."]}, "run_times": {"this_property": ["r²SCAN+rVV10 single point with electric field gradients (24 atoms, 75 k-points): 19 s on 16 vCPUs (AMD EPYC).", "r²SCAN+rVV10 single point (24 atoms, 75 k-points): 26 s on 16 vCPUs (AMD EPYC).", "Together these used 12 vCPU-minutes."]}}